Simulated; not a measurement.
{"material": "amorphous SiO₂/largely crystalline HfO₂ with an oxide layer of 50% Al and 50% Lu", "family": "dipole layers between amorphous silica and largely crystalline hafnia", "design": {"dopant": "Al", "codopant": "Lu", "share": 50}, "added_cations_1e14_per_cm2": {"Al": 3.63, "Lu": 3.63}, "method": "Learned potentials made this structure. NEP89 quenched the two films, and PET-MAD relaxed them, and then, with every mass set to 25 u, melted the middle of the stack at 5000 K, held it at 3200 K for 4.5 ps, cooled it to 1400 K in 9 ps and then to 100 K, and relaxed it. r²SCAN at 500 eV (PAW, Γ point, dipole correction) then relaxed it for up to 12 steps, towards 0.12 eV/Å. Atoms tagged 0 stayed where the potentials put them, and those tagged 2 moved as one body. The undoped stacks' and crystalline oxides' values were calculated beforehand in the DFT code, with the same PAW files. A threshold shift is the vacuum step of a blank, which is the same stack with a layer of HfO₂, less this stack's.", "check_against_measurements": "This method missed its check: for six elements, differences between mean shifts were 0.32 V off, where 0.25 was allowed and predicting no change gives 0.44. That supports a large change's direction, and not its size. The other quantities are unchecked. Measured with Al alone, in other stacks: +40 mV for each 10¹⁴/cm² (Suarez-Segovia et al., IEEE Electron Device Letters), and +0.12 V for 0.56 nm of its oxide (Zheng et al., IEEE Transactions on Electron Devices, 2022). No measured shift was compared for Lu.", "limits": "There is no silicon channel, gate metal or fixed charge, and the layer was put at the interface by hand. The potentials have no explicit long-range electrostatics. PET-MAD's energies favour large dipoles more than r²SCAN's do, so it probably exaggerates differences between layers. The slab's free faces can set its gap. The melt's height is fixed by an assumed volume for each oxide, which the added thickness mostly repeats.", "note": "This is one small glass. Its step scatters from glass to glass by 0.6 to 1.2 V, depending on the layer, so only the mean of many is a prediction. A state's shares are as the DFT code divides it among the atoms, and another division would give other shares.", "zero_of_the_shifts": "The blank only adds HfO₂ to HfO₂, which should shift nothing, yet its vacuum step lies 0.26 ± 0.05 V from that of the stack with no layer, for an unknown cause. So the zero of these shifts is unsure by about that much, and those from the blank were mostly more negative than the measured ones. This layer's mean shift is negative from the blank and positive from the stack with no layer, so the calculation doesn't show which way it moves a threshold.", "threshold_shift_of_all_cells_V": {"mean": -0.135, "standard_error": 0.084, "cells": 128, "mean_from_the_stack_with_no_layer": 0.13}, "r2SCAN": {"vacuum_step_hafnia_less_silica_eV": -3.12, "slab_gap_eV": 3.082, "highest_filled_state_shares": {"Si": 0.03, "O": 0.95, "Hf": 0.0, "Al": 0.0, "Lu": 0.01}, "lowest_empty_state_shares": {"Si": 0.0, "O": 0.4, "Hf": 0.6, "Al": 0.0, "Lu": 0.0}, "threshold_shift_V": 1.52, "largest_force_left_eV_per_angstrom": 0.597, "dopants": {"Al": {"effective_coordination_number": 4.05, "oxygen_bond_angstrom": 1.784, "share_of_its_oxygens_on_Si": 0.29, "share_of_its_oxygens_on_Hf": 0.5}, "Lu": {"effective_coordination_number": 5.09, "oxygen_bond_angstrom": 2.19, "share_of_its_oxygens_on_Si": 0.52, "share_of_its_oxygens_on_Hf": 0.43}}, "Si_O_Si_bridges": 41, "oxygens_on_one_Si": 15, "O_O_bonds": 0}, "structure_from_the_learned_potentials": {"cell_angstrom": [10.5, 10.5, 29.0], "elements": "Si Si Si Si O Si O O O O O O O O Si O Si O O O O Si Si O Si O Si Si O Si O Si O O Si O O Si Si O Si O O O Si O Si O O O O O O O O Si O O O Si O O O O O O Si O O O Si O O O O Hf Hf Hf O O Hf O Hf O Hf O O Hf O O Hf Hf O O Hf Hf O O Hf Hf O O O O Hf O O Hf O Hf O O Hf O O O O O O O Hf O O O O Hf Hf O O O O O Hf Hf O O O O O O O O Hf Hf O O Al Al Lu O Lu O O O Al O O O Lu O Al O Lu O", "tags": "10110101010010101001100110010000001010010001110011011111001011010101111012222222211112211112212111111122111221212121221211121121221112221212222211111111111111111111", "positions_angstrom": [[3.052, 1.718, 14.643], [0.029, 0.477, 6.405], [3.425, 4.308, 13.416], [3.012, 1.469, 10.157], [0.359, 4.674, 5.766], [8.738, 3.262, 11.699], [9.82, 3.483, 7.788], [10.204, 0.189, 12.595], [0.684, 6.24, 7.976], [6.872, 8.018, 14.626], [0.181, 1.954, 5.754], [3.672, 9.9, 8.057], [9.376, 9.062, 14.635], [10.15, 7.222, 5.777], [4.274, 3.943, 9.674], [7.643, 7.976, 5.855], [10.385, 5.906, 9.327], [6.54, 6.491, 7.653], [8.519, 3.264, 5.485], [3.57, 10.436, 10.469], [1.139, 8.349, 12.221], [5.299, 6.483, 8.665], [2.772, 0.63, 7.456], [4.745, 5.063, 13.026], [8.784, 0.231, 11.834], [7.267, 3.893, 7.707], [9.726, 9.904, 8.926], [1.499, 3.802, 11.021], [4.418, 3.445, 8.156], [9.18, 8.419, 6.281], [9.658, 9.838, 5.606], [4.358, 3.107, 6.586], [4.987, 6.878, 5.574], [2.139, 1.494, 8.684], [0.713, 4.308, 18.792], [1.559, 10.446, 6.614], [3.702, 2.698, 13.526], [0.732, 6.16, 6.346], [6.57, 6.749, 6.065], [5.054, 8.022, 9.335], [3.713, 6.039, 6.237], [9.44, 8.628, 7.9], [3.912, 6.239, 7.841], [4.358, 2.423, 10.342], [3.778, 9.087, 9.478], [0.046, 7.158, 10.308], [8.556, 4.02, 8.662], [9.779, 0.637, 7.85], [4.157, 1.6, 15.824], [9.473, 8.271, 17.834], [2.232, 6.563, 5.844], [7.977, 4.336, 12.65], [5.326, 5.24, 9.754], [7.729, 9.81, 12.753], [8.404, 3.323, 10.093], [7.786, 9.34, 14.312], [7.074, 5.351, 5.414], [8.817, 5.601, 8.985], [9.613, 2.579, 14.624], [9.993, 3.36, 6.177], [8.224, 1.743, 11.991], [1.86, 2.18, 11.069], [3.708, 4.437, 5.889], [0.625, 9.611, 9.708], [3.584, 1.677, 6.497], [10.368, 3.42, 12.042], [7.146, 3.866, 6.083], [2.833, 4.428, 10.161], [2.608, 8.081, 9.994], [8.754, 10.234, 10.23], [1.124, 8.332, 10.598], [5.812, 2.971, 5.852], [2.617, 0.167, 14.261], [0.745, 6.69, 23.533], [7.749, 6.689, 23.526], [4.248, 0.071, 22.055], [5.998, 2.735, 23.156], [7.748, 0.073, 22.057], [5.998, 4.206, 21.763], [9.5, 6.734, 21.57], [9.497, 2.735, 23.162], [6.535, 2.958, 14.699], [6.138, 1.6, 16.082], [4.139, 2.907, 19.702], [0.69, 9.581, 18.14], [5.999, 6.733, 21.57], [9.498, 4.206, 21.772], [2.593, 7.07, 19.368], [9.449, 0.318, 17.957], [4.154, 5.615, 19.919], [5.907, 1.798, 19.462], [7.748, 5.32, 22.053], [7.744, 3.883, 23.583], [0.34, 2.903, 19.539], [0.748, 5.322, 22.058], [9.504, 6.897, 19.389], [7.921, 4.892, 15.765], [7.785, 8.138, 19.665], [0.444, 7.905, 13.994], [2.375, 1.822, 19.489], [2.493, 8.549, 17.944], [4.326, 9.254, 16.142], [2.494, 1.486, 21.573], [2.497, 9.459, 21.772], [9.275, 1.584, 19.51], [2.558, 0.541, 18.025], [2.047, 4.453, 12.49], [0.746, 0.073, 22.059], [6.0, 1.483, 21.573], [6.09, 6.951, 19.436], [2.494, 6.737, 21.575], [1.015, 5.504, 19.878], [4.248, 5.321, 22.054], [4.376, 8.159, 19.556], [4.25, 6.688, 23.528], [1.595, 2.362, 14.956], [9.497, 9.457, 21.767], [4.249, 3.88, 23.581], [4.272, 0.393, 19.927], [5.999, 9.455, 21.766], [4.186, 4.414, 18.278], [7.706, 2.825, 19.534], [0.74, 8.012, 19.611], [0.747, 1.44, 23.534], [4.881, 6.505, 15.54], [7.812, 9.519, 18.189], [2.498, 2.735, 23.159], [7.817, 5.649, 19.827], [7.746, 9.131, 23.583], [0.745, 9.133, 23.584], [0.725, 0.37, 19.882], [1.011, 9.818, 16.118], [4.19, 9.702, 18.219], [2.496, 7.985, 23.16], [4.248, 9.13, 23.582], [0.748, 3.883, 23.586], [6.008, 0.379, 17.943], [7.748, 1.44, 23.532], [10.368, 6.142, 14.076], [4.247, 1.438, 23.528], [2.498, 4.207, 21.77], [9.497, 1.486, 21.576], [5.998, 7.983, 23.156], [9.497, 7.984, 23.156], [5.868, 5.569, 18.036], [9.921, 5.032, 18.102], [3.166, 6.319, 15.737], [8.198, 3.221, 15.291], [7.643, 4.341, 17.847], [2.705, 4.896, 14.808], [0.183, 0.748, 14.535], [7.684, 0.258, 19.896], [5.622, 3.02, 17.719], [7.222, 10.434, 15.437], [5.642, 8.01, 15.895], [2.138, 3.658, 18.235], [6.241, 8.259, 17.606], [2.966, 6.008, 17.548], [0.475, 4.124, 14.01], [0.457, 4.596, 10.048], [2.66, 9.413, 15.518], [2.241, 7.725, 15.057], [6.591, 5.193, 13.975], [7.961, 2.398, 16.854]]}, "structure_after_r2SCAN": {"cell_angstrom": [10.5, 10.5, 29.0], "elements": "Si Si Si Si O Si O O O O O O O O Si O Si O O O O Si Si O Si O Si Si O Si O Si O O Si O O Si Si O Si O O O Si O Si O O O O O O O O Si O O O Si O O O O O O Si O O O Si O O O O Hf Hf Hf O O Hf O Hf O Hf O O Hf O O Hf Hf O O Hf Hf O O Hf Hf O O O O Hf O O Hf O Hf O O Hf O O O O O O O Hf O O O O Hf Hf O O O O O Hf Hf O O O O O O O O Hf Hf O O Al Al Lu O Lu O O O Al O O O Lu O Al O Lu O", "tags": "10110101010010101001100110010000001010010001110011011111001011010101111012222222211112211112212111111122111221212121221211121121221112221212222211111111111111111111", "positions_angstrom": [[3.029, 1.467, 14.454], [0.029, 0.477, 6.405], [3.457, 4.022, 13.237], [3.023, 1.453, 10.142], [0.359, 4.674, 5.766], [8.759, 3.102, 11.628], [9.82, 3.483, 7.788], [10.103, -0.004, 12.378], [0.684, 6.24, 7.976], [6.843, 7.624, 14.104], [0.181, 1.954, 5.754], [3.672, 9.9, 8.057], [9.304, 8.776, 14.361], [10.15, 7.222, 5.777], [4.265, 3.938, 9.662], [7.643, 7.976, 5.855], [10.379, 5.917, 9.313], [6.54, 6.491, 7.653], [8.519, 3.264, 5.485], [3.579, 10.425, 10.468], [1.129, 8.236, 12.248], [5.299, 6.483, 8.665], [2.772, 0.63, 7.456], [4.753, 4.794, 12.784], [8.67, 0.096, 11.679], [7.267, 3.893, 7.707], [9.726, 9.904, 8.926], [1.472, 3.747, 10.95], [4.418, 3.445, 8.156], [9.18, 8.419, 6.281], [9.658, 9.838, 5.606], [4.358, 3.107, 6.586], [4.987, 6.878, 5.574], [2.139, 1.494, 8.684], [0.662, 3.91, 18.331], [1.559, 10.446, 6.614], [3.64, 2.419, 13.3], [0.732, 6.16, 6.346], [6.57, 6.749, 6.065], [5.042, 8.011, 9.36], [3.713, 6.039, 6.237], [9.44, 8.628, 7.9], [3.912, 6.239, 7.841], [4.353, 2.424, 10.345], [3.767, 9.081, 9.474], [0.004, 7.171, 10.301], [8.556, 4.02, 8.662], [9.779, 0.637, 7.85], [4.077, 1.363, 15.67], [9.447, 7.863, 17.361], [2.232, 6.563, 5.844], [7.986, 3.998, 12.772], [5.316, 5.239, 9.761], [7.586, 9.705, 12.592], [8.349, 3.332, 10.086], [7.752, 9.001, 14.03], [7.074, 5.351, 5.414], [8.817, 5.601, 8.985], [9.544, 2.336, 14.363], [9.993, 3.36, 6.177], [8.178, 1.612, 11.846], [1.842, 2.133, 11.031], [3.708, 4.437, 5.889], [0.584, 9.636, 9.782], [3.584, 1.677, 6.497], [10.358, 3.31, 11.952], [7.146, 3.866, 6.083], [2.8, 4.395, 10.106], [2.577, 8.091, 9.993], [8.613, 10.134, 10.107], [1.098, 8.323, 10.618], [5.812, 2.971, 5.852], [2.629, -0.054, 13.962], [0.702, 6.303, 23.08], [7.705, 6.302, 23.073], [4.205, -0.316, 21.603], [5.954, 2.348, 22.703], [7.704, -0.314, 21.604], [5.954, 3.819, 21.311], [9.456, 6.347, 21.118], [9.453, 2.348, 22.71], [6.433, 2.025, 14.043], [6.122, 1.168, 15.703], [4.077, 2.522, 19.265], [0.657, 9.152, 17.714], [5.955, 6.346, 21.118], [9.455, 3.819, 21.319], [2.577, 6.68, 18.95], [9.446, -0.063, 17.464], [4.113, 5.209, 19.489], [5.876, 1.441, 19.031], [7.705, 4.933, 21.6], [7.7, 3.496, 23.131], [0.315, 2.509, 19.105], [0.705, 4.935, 21.606], [9.445, 6.5, 18.926], [7.438, 4.466, 15.253], [7.771, 7.742, 19.193], [0.461, 7.647, 13.992], [2.324, 1.438, 19.03], [2.467, 8.16, 17.541], [4.347, 9.024, 15.755], [2.451, 1.099, 21.121], [2.453, 9.072, 21.319], [9.255, 1.18, 19.051], [2.444, 0.128, 17.578], [2.038, 4.334, 12.439], [0.702, -0.314, 21.606], [5.956, 1.096, 21.12], [6.067, 6.546, 18.971], [2.45, 6.35, 21.122], [0.944, 5.108, 19.422], [4.204, 4.934, 21.602], [4.356, 7.773, 19.138], [4.206, 6.3, 23.076], [1.556, 2.058, 14.817], [9.453, 9.07, 21.314], [4.205, 3.493, 23.129], [4.155, 0.04, 19.5], [5.955, 9.068, 21.314], [4.15, 4.001, 17.827], [7.696, 2.412, 19.059], [0.686, 7.618, 19.168], [0.704, 1.053, 23.081], [4.944, 6.318, 15.165], [7.781, 9.146, 17.709], [2.454, 2.348, 22.706], [7.785, 5.251, 19.384], [7.703, 8.744, 23.131], [0.701, 8.746, 23.132], [0.67, -0.04, 19.45], [0.981, 9.277, 15.626], [4.132, 9.34, 17.844], [2.453, 7.598, 22.707], [4.205, 8.743, 23.13], [0.704, 3.496, 23.133], [5.964, -0.056, 17.649], [7.704, 1.053, 23.08], [10.435, 5.868, 14.215], [4.203, 1.051, 23.075], [2.454, 3.82, 21.317], [9.454, 1.099, 21.124], [5.954, 7.596, 22.703], [9.453, 7.597, 22.704], [5.821, 5.158, 17.606], [9.873, 4.598, 17.607], [3.253, 6.036, 15.428], [7.911, 2.935, 14.405], [7.594, 3.886, 17.293], [2.868, 4.5, 14.718], [0.119, 0.512, 14.275], [7.718, -0.156, 19.465], [5.619, 2.63, 17.337], [7.104, 9.728, 15.409], [5.681, 7.847, 15.497], [2.091, 3.287, 17.778], [6.224, 7.846, 17.202], [2.981, 5.67, 17.18], [0.495, 3.851, 13.971], [0.428, 4.607, 10.047], [2.713, 9.106, 15.074], [2.404, 7.394, 14.696], [6.508, 5.444, 13.64], [7.84, 2.036, 16.277]]}, "run_times": ["melt and quench of 2 cells with the learned potential PET-MAD, 64 runs (164 atoms): 1,995 to 9,779 s each on 4 vCPUs (AMD EPYC, Intel Xeon).", "r²SCAN relaxation, 128 runs (164 atoms): 112 to 1,323 s each on 16 vCPUs (AMD EPYC, Intel Xeon).", "HSE06 single point, 4 runs (164 atoms): 465 to 847 s each on 16 vCPUs (AMD EPYC, Intel Xeon)."]}